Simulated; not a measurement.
{"formula": "Mg2P2Se6", "space_group": "C2/m", "property": "electric field gradients and quadrupole couplings", "method": {"name": "r²SCAN+rVV10", "program": "dft", "known_error": "In our tests on 74 crystals, 83 quadrupole couplings of various elements lay typically 10% from the measured ones, and within 25% four times in five, though small ones can be far off."}, "notes": ["The gradients are for atoms at rest. Vzz is the tensor's principal value of largest size. A coupling is the size of eQVzz/h, for the isotope's tabulated quadrupole moment Q (Stone, IAEA, INDC(NDS)-0833, 2021). A site's number counts its element's sites in the structure's order.", "The remaining notes are on the crystal's structure and ground state.", "The gap in r²SCAN+rVV10 is typically 20 to 30% too narrow, by our tests."], "values": {"sites": {"Mg": {"Vzz_1e21_V_per_m2": -0.21, "asymmetry": 0.13, "Vzz_axis": "at 50° to its shortest bond (to Se)", "isotope": "25Mg", "quadrupole_coupling_size_MHz": 1.03, "highest_NQR_line_MHz": 0.307}, "P": {"Vzz_1e21_V_per_m2": -0.057, "asymmetry": 0.65}, "Se1": {"Vzz_1e21_V_per_m2": 47.0, "asymmetry": 0.08}, "Se2": {"Vzz_1e21_V_per_m2": 47.1, "asymmetry": 0.08}}}, "structure": {"cell": {"a": 6.389, "b": 11.071, "c": 7.127, "beta": 106.97}, "sites": [["Mg", "4g", 0, 0.1671, 0], ["P", "4i", 0.447, 0, 0.8371], ["Se", "4i", 0.2512, 0, 0.2505], ["Se", "8j", 0.2468, 0.335, 0.2519]], "relaxed_in": "r²SCAN+rVV10", "starting_structure": "a calculated one from the Alexandria database"}, "ground_state": {"method": "r²SCAN+rVV10", "program": "dft", "energy_above_hull_meV_per_atom": 0, "magnetic_order": "none"}, "run_times": {"this_property": ["r²SCAN+rVV10 single point with electric field gradients (10 atoms, 160 k-points): 9 s on 16 vCPUs (AMD EPYC)."]}}